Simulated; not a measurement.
{"formula": "ZrO2", "space_group": "P2_1/c", "property": "a dopant's or impurity's charge states, levels and formation energy", "of": {"defect": "Sn on Zr's site"}, "series": ["Guests on Zr's site in ZrO2 (P2_1/c)", "Sn on Zr's site in different crystals"], "results": {"r²SCAN": {"method": {"name": "r²SCAN supercell at one k-point, searched from several starting structures in PBEsol, corrected for its size, and set against HSE06's band edges, with the energies of the states that are stable or nearly so from a larger supercell of 144 atoms", "program": "VASP 6.6.1 for the supercells and the alignment of the band edges, and our DFT code for the host's permittivities, gap in HSE06 and competing phases, with our own scripts for the search, the relaxations and the size correction", "known_error": "As it's run here, against 16 measured levels of s and p elements on a site (12 in Si or Ge), this method was 0.09 eV off on average, or 7% of the gap (34% at worst), where guessing mid-gap is 31% off. That passed our mark. It gave no value for 2 more. The tests of the method as it's run here weren't blind: the calculation, and our rules for which values count, were refined after results on those cases had been seen, though nothing was fitted to them. Formation energies were checked only for 8 interstitial 3d metals in Si, and were 0.43 eV (16%) from measured ones on average, and mostly too low.", "formation_energies": "They are VASP's, all lowered by 0.07 eV, which is our DFT code's difference from it on single points at a charge of 0, each with its own elements. That is because VASP's PAW files here are lighter."}, "values": {"host_band_gap_in_HSE06_eV": 5.21, "stable_charges": [0, -2], "further_charges_may_be_stable": true, "transition_levels": [{"charges": "0/-2", "above_valence_band_eV": 4.39, "below_conduction_band_eV": 0.81}], "formation_energy_with_fermi_level_at_valence_band_top_eV": {"0": 0.56, "-1": 5.15, "-2": 9.35}, "formation_energy_with_fermi_level_in_mid_gap_eV": 0.56, "growth_for_these_energies": {"favours_the_defect": "most", "chemical_potentials_from_elements_at_0_K_eV": {"Sn": 0.0, "Zr": -5.63}, "in_equilibrium_with": ["solid SnO₂ from the Materials Project"]}, "capture_of_a_carrier": {"charge_before": -2, "captures": "hole", "zero_phonon_line_eV": 4.2, "relaxation_energy_eV": 0.98, "mean_phonon_energy_meV": 64, "huang_rhys_factor": 15.3, "classical_barrier_to_nonradiative_capture_eV": 2.64, "emission_peak_if_radiative_eV": 3.22, "emission_width_at_300_K_eV": 0.64}}, "bader_charges": {"method": "Bader's partition of r²SCAN's density in our DFT code, on VASP's structures and spins, in units of e. They are usually much smaller than formal charges.", "by_the_cell's_charge": {"+2": {"guest": 2.6, "atom_that_it_replaces": 2.69, "nearest_neighbours": [{"element": "O", "count": 7, "mean_charge": -1.17, "in_the_perfect_crystal": -1.35}]}, "0": {"guest": 2.59, "atom_that_it_replaces": 2.69, "nearest_neighbours": [{"element": "O", "count": 7, "mean_charge": -1.34, "in_the_perfect_crystal": -1.35}]}, "−2": {"guest": 1.56, "atom_that_it_replaces": 2.69, "nearest_neighbours": [{"element": "O", "count": 7, "mean_charge": -1.34, "in_the_perfect_crystal": -1.35}]}}}, "second_code": {"method": "Our DFT code repeated the stable states in r²SCAN as single points on VASP's structures and spins, with its own PAW files and its own energies of the elements. It then searched each for a lower electronic state, with the spin free and the atoms held. The structures, the band edges, any change in a larger supercell and any hydrogen-like estimate are taken from the first calculation, so those aren't checked. For a localised carrier only the closed shell at its structure was repeated, since its energy is taken from that.", "levels_above_valence_band": {"(0/−2)": {"VASP_eV": 4.39, "dft_eV": 4.4, "difference_as_percent_of_the_gap": 0.1}}, "formation_energy_from_the_elements_in_mid_gap": {"VASP_eV": 6.26, "dft_eV": 6.19, "difference_as_percent": -1.2}, "search_by_charge": {"+2": "It found no state more than 0.05 eV lower.", "0": "It found no state more than 0.05 eV lower.", "−2": "It found no state more than 0.05 eV lower."}}, "g0w0": {"method": "Our DFT code ran G₀W₀ from r²SCAN, without spin–orbit coupling, on the host's own cell, with a k-mesh of 3×3×3, and on the defect's closed shells, with the supercell's 72 sites and one k-point. A closed shell's quasiparticle gives the level with the atoms held, and our own code corrects that for the cell's size, taking its charge as a point. VASP's energy of the relaxation that follows is added where an electron leaves, and subtracted where one arrives. A level that takes several electrons at once is the mean of its steps. These levels weren't converged in the cell's size or checked against measurements, and a d or f level can depend strongly on the functional from which G₀W₀ starts.", "host's_gap_eV": 5.5, "levels": {"(0/−2)": {"r²SCAN's_level_as_percent_of_HSE06's_gap": 84, "G₀W₀'s_level_above_its_valence_band_eV": 4.5, "as_percent_of_its_gap": 82, "steps": [{"from_charge": 0, "to_charge": -1, "G₀W₀'s_level_with_the_atoms_held_eV": 5.42, "r²SCAN's_relaxation_energy_eV": 0.57, "change_in_a_larger_supercell_eV": -0.02}, {"from_charge": -2, "to_charge": -1, "G₀W₀'s_level_with_the_atoms_held_eV": 3.21, "r²SCAN's_relaxation_energy_eV": 0.98, "change_in_a_larger_supercell_eV": -0.02}]}}}}, "HSE06": {"method": {"name": "HSE06 supercell at one k-point, with the atoms relaxed from where r²SCAN left them after a search in PBEsol, and corrected for its size, with r²SCAN's changes of energy in a larger supercell of 144 atoms", "program": "Our DFT code, after the semilocal runs in VASP 6.6.1, with our own scripts for the search, the relaxations and the size correction", "known_error": "As it's run here, against 18 measured levels of s and p elements on a site (13 in Si or Ge), this method was 0.08 eV off on average, or 9% of the gap (36% at worst), and mostly too high, where guessing mid-gap is 32% off. That passed our mark. The tests of the method as it's run here weren't blind: the calculation, and our rules for which values count, were refined after results on those cases had been seen, though nothing was fitted to them."}, "values": {"host_band_gap_eV": 5.29, "stable_charges": [0, -2], "further_charges_may_be_stable": true, "transition_levels": [{"charges": "0/-2", "above_valence_band_eV": 4.38, "below_conduction_band_eV": 0.91}]}}, "DD-RSH-CAM": {"method": {"name": "DD-RSH-CAM supercell at one k-point, with the atoms relaxed from where r²SCAN left them after a search in PBEsol, and corrected for its size, with r²SCAN's changes of energy in a larger supercell of 144 atoms", "program": "Our DFT code, after the semilocal runs in VASP 6.6.1, with our own scripts for the search, the relaxations and the size correction", "known_error": "As it's run here, against 16 measured levels of s and p elements on a site (13 in Si or Ge), this method was 0.10 eV off on average, or 10% of the gap (42% at worst), and mostly too high, where guessing mid-gap is 31% off. That passed our mark. It gave no value for 2 more. The tests of the method as it's run here weren't blind: the calculation, and our rules for which values count, were refined after results on those cases had been seen, though nothing was fitted to them."}, "values": {"host_band_gap_eV": 6.33, "stable_charges": [0, -2], "further_charges_may_be_stable": true, "transition_levels": [{"charges": "0/-2", "above_valence_band_eV": 5.06, "below_conduction_band_eV": 1.27}]}}}, "agreement": "The functionals r²SCAN, HSE06 and DD-RSH-CAM agree that this defect can turn negative (an acceptor level), and that it is stable at a charge of 0 and −2. A level counts here however deep it is, and needn't dope the crystal. Further charges may be stable in each. The one level that can be compared is (0/−2): r²SCAN, HSE06 and DD-RSH-CAM put it 84%, 83% and 80% of the way up their gaps, and differ by 4% of the gap. These results aren't independent: the hybrids start from r²SCAN's structures and spins, or from each other's, and try no other charge, and r²SCAN takes HSE06's band edges.", "formation_energy_from_the_elements_in_mid_gap": {"about": "The guest comes from its element at 0 K, and any atom that it replaces returns to its own, so no compound limits their chemical potentials. The Fermi level is in the middle of HSE06's gap, and each method has its own lowest charge there. The elements have r²SCAN's structures and magnetic orders in each method, but for weak moments and moves worth under 0.05 eV, and any change that r²SCAN found in a larger supercell is added in each. Unless it's noted otherwise, the r²SCAN and rev-vdW-DF2 values are VASP's, shifted by our DFT code's difference from it on single points in r²SCAN. The HSE06 value comes from the same code and supercells as its levels, with no dispersion forces. The rev-vdW-DF2 value comes from single points in VASP on r²SCAN's structures and spins, at each charge within 0.5 eV of the lowest in r²SCAN. HSE06's and rev-vdW-DF2's formation energies haven't been checked against measurements. HSE06's value rests on elemental Zr, and a hybrid is poorly suited to a metal with partly filled d bands.", "r²SCAN": {"program": "VASP, shifted towards our DFT code", "charge": 0, "energy_eV": 6.19}, "HSE06": {"program": "our DFT code", "charge": 0, "energy_eV": 6.34, "by_charge_with_fermi_level_at_valence_band_top_eV": {"0": 6.34, "−2": 15.1}}, "rev-vdW-DF2": {"program": "VASP, shifted towards our DFT code", "charge": 0, "energy_eV": 5.99}, "agreement": {"on_the_sign": "they agree", "spread_eV": 0.35, "spread_as_percent_of_the_mean_size": 6}}, "explaining_quantities": {"about": "These are for the first supercell, and the charges that came out stable, except those whose energy is only an estimate. Each functional relaxes from the last one's structure, and stops once it's predicted to gain under 8 meV more (16 in r²SCAN, after its first step), so distances may be a few hundredths of an Å off its own minimum, or still the last one's. One k-point can split bonds that should be equal, by as much as 6% for a soft centre in a narrow gap, and so a splitting of that size doesn't show a real distortion. A guest's move off its site may be false too. Orbitals are Kohn–Sham ones at the supercell's one k-point, which misses the band edges, and count from that functional's own valence-band top with no correction for the cell's charge, so they aren't transition levels. The nearest atoms needn't all be bonded.", "host_band_edges_on_r²SCAN's_structure_with_the_mean_potentials_aligned": {"r²SCAN": {"valence_band_top_eV": 0.0, "conduction_band_bottom_eV": 4.15}, "HSE06": {"valence_band_top_eV": -0.7, "conduction_band_bottom_eV": 4.51}}, "host_static_permittivity_in_r²SCAN_principal_values": [16.5, 21.0, 22.8], "r²SCAN": {"moments_and_shares": "within VASP's atomic spheres", "nearest_atoms_of_the_replaced_atom_Å": {"O": [2.06, 2.07, 2.15, 2.16, 2.17, 2.26, 2.26]}, "by_charge": {"+2": {"is_settled": false, "nearest_atoms_Å": {"O": [2.03, 2.03, 2.1, 2.1, 2.12, 2.17, 2.4]}, "guest_off_its_site_Å": 0.21, "largest_move_of_a_host_atom_Å": 0.94, "the_cell's_moment_μB": 0, "highest_filled_orbital": {"eV": -0.03, "percent_on_the_guest": 0}, "lowest_empty_orbital": {"eV": 3.43, "percent_on_the_guest": 0}}, "+1": {"is_settled": false, "nearest_atoms_Å": {"O": [2.04, 2.08, 2.12, 2.12, 2.12, 2.15, 2.36]}, "guest_off_its_site_Å": 0.13, "largest_move_of_a_host_atom_Å": 0.11, "percent_of_the_trapped_carrier_on_the_guest": 0}, "0": {"no_atom_moved_in_this_functional": true, "nearest_atoms_Å": {"O": [2.05, 2.06, 2.12, 2.15, 2.15, 2.22, 2.36]}, "guest_off_its_site_Å": 0.06, "largest_move_of_a_host_atom_Å": 0.05, "the_cell's_moment_μB": 0, "highest_filled_orbital": {"eV": -0.03, "percent_on_the_guest": 0}, "lowest_empty_orbital": {"eV": 4.1, "percent_on_the_guest": 23}}, "-2": {"nearest_atoms_Å": {"O": [2.15, 2.17, 2.29, 2.42, 2.48, 2.52, 2.58]}, "guest_off_its_site_Å": 0.12, "largest_move_of_a_host_atom_Å": 0.27, "the_cell's_moment_μB": 0, "highest_filled_orbital": {"eV": 2.8, "percent_on_the_guest": 44}, "lowest_empty_orbital": {"eV": 4.36, "percent_on_the_guest": 0}}}}, "HSE06": {"moments_and_shares": "Hirshfeld's and Voronoi's, in our DFT code", "nearest_atoms_of_the_replaced_atom_Å": {"O": [2.06, 2.06, 2.15, 2.15, 2.17, 2.26, 2.27]}, "by_charge": {"+2": {"is_settled": false, "nearest_atoms_Å": {"O": [2.02, 2.03, 2.1, 2.1, 2.1, 2.17, 2.4]}, "guest_off_its_site_Å": 0.24, "largest_move_of_a_host_atom_Å": 0.96, "the_cell's_moment_μB": 0, "highest_filled_orbital": {"eV": -0.03, "percent_on_the_guest": 0}, "lowest_empty_orbital": {"eV": 5.1, "percent_on_the_guest": 2}}, "0": {"nearest_atoms_Å": {"O": [2.04, 2.06, 2.11, 2.13, 2.13, 2.22, 2.37]}, "guest_off_its_site_Å": 0.06, "largest_move_of_a_host_atom_Å": 0.06, "the_cell's_moment_μB": 0, "highest_filled_orbital": {"eV": -0.04, "percent_on_the_guest": 0}, "lowest_empty_orbital": {"eV": 5.24, "percent_on_the_guest": 15}}, "-2": {"nearest_atoms_Å": {"O": [2.15, 2.18, 2.28, 2.45, 2.52, 2.53, 2.6]}, "guest_off_its_site_Å": 0.13, "largest_move_of_a_host_atom_Å": 0.29, "the_cell's_moment_μB": 0, "highest_filled_orbital": {"eV": 3.04, "percent_on_the_guest": 38}, "lowest_empty_orbital": {"eV": 5.48, "percent_on_the_guest": 0}}}}, "DD-RSH-CAM": {"moments_and_shares": "Hirshfeld's and Voronoi's, in our DFT code", "nearest_atoms_of_the_replaced_atom_Å": {"O": [2.05, 2.07, 2.14, 2.14, 2.16, 2.27, 2.29]}, "by_charge": {"+2": {"is_settled": false, "nearest_atoms_Å": {"O": [2.01, 2.03, 2.08, 2.09, 2.1, 2.17, 2.42]}, "guest_off_its_site_Å": 0.24, "largest_move_of_a_host_atom_Å": 0.98, "the_cell's_moment_μB": 0, "highest_filled_orbital": {"eV": -0.03, "percent_on_the_guest": 0}, "lowest_empty_orbital": {"eV": 6.24, "percent_on_the_guest": 7}}, "0": {"nearest_atoms_Å": {"O": [2.03, 2.05, 2.1, 2.11, 2.11, 2.24, 2.38]}, "guest_off_its_site_Å": 0.06, "largest_move_of_a_host_atom_Å": 0.07, "the_cell's_moment_μB": 0, "highest_filled_orbital": {"eV": -0.05, "percent_on_the_guest": 0}, "lowest_empty_orbital": {"eV": 6.29, "percent_on_the_guest": 14}}, "-2": {"nearest_atoms_Å": {"O": [2.14, 2.16, 2.25, 2.52, 2.55, 2.58, 2.63]}, "guest_off_its_site_Å": 0.16, "largest_move_of_a_host_atom_Å": 0.34, "the_cell's_moment_μB": 0, "highest_filled_orbital": {"eV": 3.29, "percent_on_the_guest": 40}, "lowest_empty_orbital": {"eV": 6.52, "percent_on_the_guest": 0}}}}}, "structure": {"host": {"relaxed_in": "r²SCAN", "relaxed_by": "our DFT code", "cell": {"a": 5.153, "b": 5.225, "c": 5.33, "beta": 99.41}, "sites": [["Zr", "4e", 0.2239, 0.0421, 0.2903], ["O", "4e", 0.0504, 0.7427, 0.5221], ["O", "4e", 0.4311, 0.167, 0.6554]], "starting_structure": "a measured one from the Crystallography Open Database"}, "defect_in_r²SCAN": {"supercell_vectors_Å": [[6.014, -5.225, -5.27], [6.014, 5.225, -5.27], [3.43, 0.0, 10.51]], "the_16_nearest_atoms_from_the_guest_by_charge_Å": {"+2, not settled": [["O", -0.58, -1.35, -1.4], ["O", 1.8, -0.88, 0.32], ["O", -0.96, -1.38, 1.25], ["O", 1.19, 1.72, 0.24], ["O", -1.39, 1.22, 1.04], ["O", -0.83, 1.21, -1.59], ["O", 1.18, 1.23, 1.68], ["Zr", -2.15, -2.48, -0.39], ["Zr", -2.6, -0.3, 2.29], ["Zr", -1.69, -0.27, -3.05], ["Zr", 2.7, -0.28, 2.22], ["Zr", -2.09, 2.8, -0.39], ["O", -3.34, -1.0, 0.42], ["Zr", -0.38, 2.43, 2.65], ["O", 1.37, -1.64, 2.96], ["Zr", 0.48, 2.42, -2.74]], "+1, not settled": [["O", 1.78, -0.97, 0.18], ["O", -0.63, -1.35, -1.45], ["O", -1.52, 1.18, 0.88], ["O", 0.81, 0.78, 1.8], ["O", 1.25, 1.52, -0.8], ["O", -1.05, -1.48, 1.15], ["O", -1.09, 1.18, -1.73], ["Zr", 2.54, -0.33, 2.14], ["Zr", -2.22, -2.52, -0.48], ["Zr", -2.66, -0.34, 2.14], ["Zr", -0.39, 2.28, 2.55], ["Zr", -2.21, 2.71, -0.5], ["O", -3.4, -1.0, 0.24], ["Zr", -1.77, -0.32, -3.11], ["Zr", 0.42, 2.31, -2.75], ["O", 1.34, -1.85, 2.83]], "0": [["O", 1.74, -1.05, 0.24], ["O", 1.13, 1.55, -0.76], ["O", -0.68, -1.41, -1.44], ["O", 0.74, 0.68, 1.89], ["O", -1.58, 1.13, 0.92], ["O", -1.1, -1.53, 1.17], ["O", -1.19, 1.1, -1.71], ["Zr", 2.49, -0.4, 2.18], ["Zr", -0.45, 2.21, 2.59], ["Zr", -2.26, -2.57, -0.46], ["Zr", -2.7, -0.41, 2.17], ["Zr", 0.4, 2.2, -2.68], ["Zr", -2.25, 2.64, -0.47], ["Zr", -1.83, -0.39, -3.09], ["O", -3.45, -1.07, 0.26], ["O", 1.29, -1.93, 2.87]], "-2": [["O", 1.86, -1.03, 0.32], ["O", 1.09, 1.72, -0.75], ["O", 0.69, 0.72, 2.06], ["O", -0.89, -1.59, -1.6], ["O", -1.34, -1.65, 1.29], ["O", -1.84, 1.29, 1.13], ["O", -1.37, 1.22, -1.81], ["Zr", 2.4, -0.39, 2.22], ["Zr", 0.33, 2.23, -2.63], ["Zr", -0.55, 2.21, 2.63], ["Zr", -2.35, -2.55, -0.44], ["Zr", -2.3, 2.63, -0.41], ["Zr", -2.76, -0.38, 2.19], ["Zr", -1.9, -0.38, -3.06], ["O", 2.06, -1.92, -2.36], ["O", 1.19, -1.92, 2.9]]}}}, "notes": {"on all the methods": ["Charges from +2 to −2 were calculated, in a supercell of 72 atoms whose images lie 9.6 Å apart. There, at one mean-value k-point, away from Γ, VASP relaxed 74 defect structures with PBEsol, and then, with r²SCAN, the best at each charge that the defect held. A relaxation stops, often at its first step in the second functional, once it is predicted to gain under 4 meV more in the first or 8 meV in the second (16 after its first step), and that gain is counted. One that runs out of steps may have up to 50 meV left. The size correction (after Kumagai and Oba) uses a static permittivity of 17 to 23 by axis. Of the structures in PBEsol, 24 began from random distortions, at charges of +2, 0, −1 and −2, and twelve of these came to no usable end. Where PBEsol left other forms near the best there, the lowest few were relaxed in r²SCAN too. Last, two in PBEsol began from the best structure of a nearby charge. That stage found no clearly lower state that is counted.", "An electron that might trap itself beside it wasn't sought.", "This Sn has no valence electron left to give once the defect's charge is 0, so at +2 the further holes are on the host's atoms.", "Only the nearest neighbours are listed, so longer bonds may be left out.", "Every value leaves out spin–orbit coupling, which in r²SCAN hardly changes the host's gap.", "The host was relaxed with its symmetry kept. On a coarser k-mesh that both codes took, VASP's gap with the supercell's PAW files differs from our DFT code's in HSE06 by +0.003 eV (+0.1%), and in DD-RSH-CAM by +0.014 eV (+0.2%).", "DD-RSH-CAM's share of exact exchange comes from the electronic permittivity in r²SCAN, and wasn't made self-consistent. Fitted to the screening in the random-phase approximation on r²SCAN's bands, its inverse range is 1.47 Å⁻¹.", "The search can still miss a lower structure. In 91 settled defects of a random sample, twelve further random starting structures at each charge that they held lowered the least energy at some Fermi level by over 0.1 eV in 11, in r²SCAN's first supercell. The median of those falls was 0.4 eV (17% of the gap), and the largest 1.9 eV. Counting unstable charges too, 27 of 424 states fell by over 0.1 eV. This record's values include no such further random structures.", "To scale any error here, 0.1 eV is 1.9% of this crystal's gap in HSE06. The tests and other runs of ours that the methods' notes cite mostly used earlier builds of the programs."], "on r²SCAN": ["Aligned by the mean electrostatic potential, HSE06's valence-band top lies 0.70 eV below r²SCAN's, and its conduction-band bottom 0.36 eV above r²SCAN's, whose gap is 4.15 eV with the supercell's settings. Unless it is said below, a deep level stays put while those edges move, so its depth changes by that edge's shift.", "With r²SCAN, VASP also relaxed the states that are stable or nearly so in a larger supercell, of 144 atoms whose images lie 12.5 Å apart, and corrected them likewise. That changed their energies by +0.11 eV at +2, +0.02 eV at +1 with the hole trapped, 0.00 eV at 0, −0.02 eV at −1 and −0.04 eV at −2. The results include those changes, while the structures and the relaxation that follows a capture are the first cell's. Any other charge takes the change of the nearest one that was repeated without a trapped carrier. Counting from the valence-band top, the first cell alone gave (+2/0) at 0.52 eV; (0/−2) at 4.41 eV. Not all of that is settled.", "The level (0/−2) takes more than one electron at once (negative U), and there the charge −1 lies 0.19 eV higher.", "At a charge of 0, it has 7 O at 2.05 to 2.36 Å, where Zr had 7 O at 2.05 to 2.27 Å. At a charge of +2, it has 7 O at 2.03 to 2.40 Å, where Zr had 7 O at 2.05 to 2.27 Å, and one O atom has moved 0.9 Å off its site, and two O have formed a bond of 1.52 Å. At a charge of −2, it has 7 O at 2.15 to 2.58 Å, where Zr had 7 O at 2.05 to 2.27 Å. At a charge of +1 the defect has the localised hole. 69% of its orbital is on one O, with 8% on another O nearby. The first O's bond to Sn, of 2.06 Å, lengthens by 0.06 Å, and its 2 bonds to Zr, of 2.07 to 2.16 Å, lengthen by between 0.11 and 0.13 Å.", "At a charge of −2 the defect can capture a hole from the valence-band top, which frees 4.20 eV. The atoms then move, by 1.8 amu^½ Å in mass-weighted distance, and give 0.98 eV to phonons, so the emission peaks at 3.22 eV. Of that relaxation, 0.29 eV is the correction for the cell's size, mostly for the ions' polarisation beyond it. The motion and its forces are only those within the cell. By the forces that set off that motion, the phonons' mean energy is 64 meV, and so the Huang–Rhys factor is 15. That makes the band 0.59 eV wide at half its height in the cold, and 0.64 eV at 300 K. The two states' parabolas cross 2.6 eV up, which is the classical barrier to capture without light. Any error in HSE06's gap passes into these energies. This capture is at the level (−1/−2), 4.20 eV above the valence-band top and 1.01 eV below the conduction-band bottom. That isn't among the levels above, since the state at a charge of −1 misses being stable by 0.19 eV where it comes nearest. In that state, with one unpaired electron and 42% of the atoms' spin on one Sn, it has 7 O at 2.09 to 2.47 Å, where Zr had 7 O at 2.05 to 2.27 Å. Stiff modes rule the phonons' mean energy, so the Huang–Rhys factor is a lower bound. The hole is taken from its band's edge, though by this method it first traps itself in this crystal, by 0.38 eV, which would lower the zero-phonon line by as much. In our tests of an earlier version of this method in GaN, emission peaks were 0.15 to 0.9 eV too low, or 4 to 26% of its gap.", "At a charge of +2, some of the holes are in a bond between the host's own O atoms. In r²SCAN the lowest such bond that we found in the perfect crystal, calculated likewise, has its own level (+2/0) 0.51 eV above the valence-band top. The defect's state in r²SCAN lies 0.09 eV higher than it would with such holes in such bonds far away, so they are taken as the host's, and that method counts no charge from +2 up. A hole traps itself beside it by 0.50 eV, and in the perfect crystal by 0.38 eV, so the defect hardly binds it, and the energy and levels at a charge of +1 aren't counted. Whether a charge more positive than 0 is stable isn't known, since that turns on an energy that this method can't give.", "These numbers aren't settled, and are only for information. With the Fermi level at the valence-band top, the formation energy came out at −0.38 eV at a charge of +2 and 0.06 eV at +1. A localised carrier's energy is from an orbital of the distorted cell without it, and moves with its band edge from r²SCAN to HSE06. Counted from the valence-band top, the runs put the level (+2/+1) at 0.44 eV and the level (+1/0) at 0.50 eV.", "O₂ is taken as no richer than at 1000 K and 1 bar, and all else is at 0 K. With the Fermi level less than 0.53 eV below the conduction-band bottom its energy is below zero, so it would form until it had pushed the Fermi level back.", "HSE06 often makes so wide a gap too narrow, by a few tenths of an eV or, in the widest, by over 2 eV, so levels may lie further from one edge or both than is given, and one just inside the true gap may be missed. The edges' error also passes into the formation energies of charged states, and of those with a shallow or localised carrier.", "The chemical potentials rest on energies at 0 K in r²SCAN, by our DFT code, of the elements, the host and any competing phases, each relaxed within its symmetry and searched for lower magnetic states in small cells. Those phases were picked from lists of known and predicted crystals by earlier calculations and learned potentials' estimates, so one may have been missed. Unmeasured cells that seem to be only the host with a little of the guest weren't counted.", "The formation energy depends only on the difference between the two chemical potentials, and other pairs may give the same.", "Between the charges +2 and 0 this Sn's Bader charge changes by only 0.01 e, so the carriers that make that difference probably lie mostly on the host's atoms."], "on HSE06": ["Our DFT code then relaxed the perfect cell and five of the defect's structures in HSE06, on the same lattice. The perfect cell's atoms moved by up to 0.01 Å, which gained 0.04 eV, and the defect's structures were given the same moves beforehand. The valence-band top and the gap of 5.29 eV are HSE06's by our DFT code for the crystal's own cell, whose atoms were relaxed likewise, but on a k-mesh and with its symmetry kept. That widened the gap by 0.08 eV.", "The study in r²SCAN has these doubts. At a charge of +2, some of the holes are in a bond between the host's own O atoms. In r²SCAN the lowest such bond that we found in the perfect crystal, calculated likewise, has its own level (+2/0) 0.51 eV above the valence-band top. The defect's state in r²SCAN lies 0.09 eV higher than it would with such holes in such bonds far away, so they are taken as the host's, and that method counts no charge from +2 up. A hole traps itself beside it by 0.50 eV, and in the perfect crystal by 0.38 eV, so the defect hardly binds it, and the energy and levels at a charge of +1 aren't counted. Whether a charge more positive than 0 is stable isn't known, since that turns on an energy that this method can't give. The hybrid started only from its structures, so a level beside a charge of +1 isn't settled here either.", "At a charge of +2, some of the holes are in a bond between the host's own O atoms. In HSE06 the lowest such bond that we found in the perfect crystal, calculated likewise, has its own level (+2/0) 0.67 eV above the valence-band top. The defect's state in HSE06 lies 0.09 eV higher than it would with such holes in such bonds far away, so they are taken as the host's, and that method counts no charge from +2 up. Whether a charge more positive than 0 is stable isn't known.", "At each structure's end our DFT code searched for a lower electronic state, with the net spin free. The atoms were held in that search, so it can miss a state that is lower only once they have moved. For the states that count it found none more than 0.03 eV lower.", "With r²SCAN, VASP also relaxed the states that are stable or nearly so in a larger supercell, of 144 atoms whose images lie 12.5 Å apart, and corrected them likewise. That changed their energies by +0.11 eV at +2, +0.02 eV at +1, 0.00 eV at 0, −0.02 eV at −1 and −0.04 eV at −2. HSE06 wasn't run in that cell, and its energies at those charges are given the same changes. Any other charge takes the change of the nearest one that was repeated without a trapped carrier. Where its own hole is spread and not trapped, that state takes the change of the one without it.", "As the Fermi level rises through the gap, the defect's charge seems to go from +2 to 0, then −2. (+2/0) isn't settled, and came out 0.63 eV above the valence-band top and 4.66 eV below the conduction-band bottom. It takes more than one electron at once (negative U), and there the charge +1 lies 0.33 eV higher. (0/−2) lies 4.38 eV above the valence-band top and 0.91 eV below the conduction-band bottom. It takes more than one electron at once (negative U), and there the charge −1 lies 0.24 eV higher.", "Counting from the valence-band top, the study from r²SCAN's energies, in HSE06's gap of 5.21 eV on r²SCAN's structure, has (+2/+1) at 0.44 eV; (+1/0) at 0.50 eV; (0/−2) at 4.39 eV. That study's energy at a charge of +1 isn't plain r²SCAN's, whose self-interaction tends to spread a carrier. The trapped hole's energy is taken from its orbital, as calculated in the same structure without that carrier. Not all of that study's levels are settled.", "At a charge of 0, it has 7 O at 2.04 to 2.37 Å, where Zr had 7 O at 2.05 to 2.27 Å. At a charge of +2, it has 7 O at 2.02 to 2.40 Å, where Zr had 7 O at 2.05 to 2.27 Å, and one O atom has moved 1.0 Å off its site, and two O have formed a bond of 1.47 Å. At a charge of −2, it has 7 O at 2.15 to 2.60 Å, where Zr had 7 O at 2.05 to 2.27 Å.", "The defect's own relaxation in HSE06 gained 0.05 eV at +2, 0.03 eV at +1, 0.02 eV at 0, 0.03 eV at −1 and 0.02 eV at −2. With self-interaction taken out, the study in r²SCAN traps a hole 0.50 eV from the valence-band top, at a charge of +1. Methods can differ by half an eV or more on such a carrier, even on one structure.", "The following capture's numbers are only for information, and aren't settled, since one of its two states isn't counted as stable. At a charge of −2 the defect can capture a hole from the valence-band top, which frees 4.13 eV. The atoms then move, by 1.7 amu^½ Å in mass-weighted distance, and give 1.10 eV to phonons, so the emission peaks at 3.03 eV. Of that relaxation, 0.30 eV is the correction for the cell's size, mostly for the ions' polarisation beyond it. The motion and its forces are only those within the cell. By the forces that set off that motion, the phonons' mean energy is 65 meV, and so the Huang–Rhys factor is 17. That makes the band 0.63 eV wide at half its height in the cold, and 0.68 eV at 300 K. The two states' parabolas cross 2.1 eV up, which is the classical barrier to capture without light. Any error in HSE06's gap passes into these energies. This capture is at the level (−1/−2), 4.13 eV above the valence-band top and 1.15 eV below the conduction-band bottom. That isn't among the levels above, since the state at a charge of −1 misses being stable by 0.24 eV where it comes nearest. In that state, with one unpaired electron and 39% of the atoms' spin on one Sn, it has 7 O at 2.08 to 2.52 Å, where Zr had 7 O at 2.05 to 2.27 Å.", "HSE06 often makes so wide a gap too narrow, by a few tenths of an eV or, in the widest, by over 2 eV, so levels may lie further from one edge or both than is given, and one just inside the true gap may be missed."], "on DD-RSH-CAM": ["Our DFT code then relaxed the perfect cell and five of the defect's structures in DD-RSH-CAM, on the same lattice. The perfect cell's atoms moved by up to 0.06 Å, which gained 0.17 eV, and the defect's structures were given the same moves beforehand. The valence-band top and the gap of 6.33 eV are DD-RSH-CAM's by our DFT code for the crystal's own cell, whose atoms were relaxed likewise, but on a k-mesh and with its symmetry kept. That widened the gap by 0.17 eV. DD-RSH-CAM's share of exact exchange falls from 100% at short range to 21% at long range, which is the inverse of the crystal's electronic permittivity, and is half way between at 0.3 Å. Where a band edge is made of d levels whose shell isn't full, DD-RSH-CAM's gap can be far too wide: by 1 to 3 eV in the monoxides from MnO to NiO (Liu et al., 2020, J. Phys.: Condens. Matter 32, 015502). In our tests it is 0.7 eV too wide in TiO₂, whose shell is empty, and in LiCoO₂, whose cobalt has no moment, it is 6.5 eV where HSE06 gives 4.2.", "The study in r²SCAN has these doubts. At a charge of +2, some of the holes are in a bond between the host's own O atoms. In r²SCAN the lowest such bond that we found in the perfect crystal, calculated likewise, has its own level (+2/0) 0.51 eV above the valence-band top. The defect's state in r²SCAN lies 0.09 eV higher than it would with such holes in such bonds far away, so they are taken as the host's, and that method counts no charge from +2 up. A hole traps itself beside it by 0.50 eV, and in the perfect crystal by 0.38 eV, so the defect hardly binds it, and the energy and levels at a charge of +1 aren't counted. Whether a charge more positive than 0 is stable isn't known, since that turns on an energy that this method can't give. The hybrid started only from its structures, so a level beside a charge of +1 isn't settled here either.", "At a charge of +2, some of the holes are in a bond between the host's own O atoms. In DD-RSH-CAM the lowest such bond that we found in the perfect crystal, calculated likewise, has its own level (+2/0) 1.36 eV above the valence-band top. The defect's state in DD-RSH-CAM lies 0.08 eV higher than it would with such holes in such bonds far away, so they are taken as the host's, and that method counts no charge from +2 up. Whether a charge more positive than 0 is stable isn't known.", "At each structure's end our DFT code searched for a lower electronic state, with the net spin free. The atoms were held in that search, so it can miss a state that is lower only once they have moved. For the states that count it found none more than 0.03 eV lower.", "With r²SCAN, VASP also relaxed the states that are stable or nearly so in a larger supercell, of 144 atoms whose images lie 12.5 Å apart, and corrected them likewise. That changed their energies by +0.11 eV at +2, +0.02 eV at +1, 0.00 eV at 0, −0.02 eV at −1 and −0.04 eV at −2. DD-RSH-CAM wasn't run in that cell, and its energies at those charges are given the same changes. Any other charge takes the change of the nearest one that was repeated without a trapped carrier. Where its own hole is spread and not trapped, that state takes the change of the one without it.", "As the Fermi level rises through the gap, the defect's charge seems to go from +2 to 0, then −2. (+2/0) isn't settled, and came out 1.32 eV above the valence-band top and 5.01 eV below the conduction-band bottom. It takes more than one electron at once (negative U), and there the charge +1 lies 0.16 eV higher. (0/−2) lies 5.06 eV above the valence-band top and 1.27 eV below the conduction-band bottom. It takes more than one electron at once (negative U), and there the charge −1 lies 0.28 eV higher.", "Counting from the valence-band top, the study from r²SCAN's energies, in HSE06's gap of 5.2 eV, has (+2/+1) at 0.44 eV; (+1/0) at 0.50 eV; (0/−2) at 4.39 eV. That puts (+2/+1) 4.77 eV, (+1/0) 4.71 eV and (0/−2) 0.81 eV below HSE06's conduction-band bottom. That study's energy at a charge of +1 isn't plain r²SCAN's, whose self-interaction tends to spread a carrier. The trapped hole's energy is taken from its orbital, as calculated in the same structure without that carrier. Not all of that study's levels are settled.", "At a charge of 0, it has 7 O at 2.03 to 2.38 Å, where Zr had 7 O at 2.05 to 2.30 Å. At a charge of +2, it has 7 O at 2.01 to 2.42 Å, where Zr had 7 O at 2.05 to 2.30 Å, and one O atom has moved 1.0 Å off its site, and two O have formed a bond of 1.45 Å. At a charge of −2, it has 6 O at 2.14 to 2.58 Å, where Zr had 7 O at 2.05 to 2.30 Å (of which 1 O is now 2.63 Å away).", "The defect's own relaxation in DD-RSH-CAM gained 0.07 eV at +2, 0.07 eV at +1, 0.02 eV at 0, 0.04 eV at −1 and 0.06 eV at −2. With self-interaction taken out, the study in r²SCAN traps a hole 0.50 eV from the valence-band top, at a charge of +1. Methods can differ by half an eV or more on such a carrier, even on one structure.", "The following capture's numbers are only for information, and aren't settled, since one of its two states isn't counted as stable. At a charge of −2 the defect can capture a hole from the valence-band top, which frees 4.78 eV. The atoms then move, by 1.9 amu^½ Å in mass-weighted distance, and give 1.20 eV to phonons, so the emission peaks at 3.58 eV. Of that relaxation, 0.31 eV is the correction for the cell's size, mostly for the ions' polarisation beyond it. The motion and its forces are only those within the cell. By the forces that set off that motion, the phonons' mean energy is 66 meV, and so the Huang–Rhys factor is 18. That makes the band 0.66 eV wide at half its height in the cold, and 0.71 eV at 300 K. The two states' parabolas cross 2.7 eV up, which is the classical barrier to capture without light. Any error in DD-RSH-CAM's gap passes into these energies. This capture is at the level (−1/−2), 4.78 eV above the valence-band top and 1.55 eV below the conduction-band bottom. That isn't among the levels above, since the state at a charge of −1 misses being stable by 0.28 eV where it comes nearest. In that state, with one unpaired electron and 40% of the atoms' spin on one Sn, it has 6 O at 2.07 to 2.39 Å, where Zr had 7 O at 2.05 to 2.30 Å (of which 1 O is now 2.53 Å away)."]}, "run_times": ["HSE06 single point, with a search for lower states, in our DFT code (72 atoms): 295 s on 8 vCPUs (AMD EPYC).", "HSE06 relaxation, with a search for lower states, in our DFT code (72 atoms): 188 s on 8 vCPUs (AMD EPYC).", "HSE06 band edges of the host in our DFT code (12 atoms): 12 s on 16 vCPUs (AMD EPYC).", "HSE06 relaxation of the host's own cell in our DFT code (12 atoms): 41 s on 8 vCPUs (AMD EPYC).", "HSE06 band edges of the host in our DFT code (12 atoms): 31 s on 8 vCPUs (Intel Xeon).", "HSE06 relaxation, with a search for lower states, in our DFT code, 5 runs (72 atoms): 15 to 22 s each on one H200.", "DD-RSH-CAM single point, with a search for lower states, in our DFT code (72 atoms): 439 s on 8 vCPUs (AMD EPYC).", "DD-RSH-CAM relaxation, with a search for lower states, in our DFT code (72 atoms): 479 s on 8 vCPUs (AMD EPYC).", "DD-RSH-CAM band edges of the host in our DFT code (12 atoms): 20 s on 16 vCPUs (AMD EPYC).", "DD-RSH-CAM relaxation of the host's own cell in our DFT code (12 atoms): 230 s on 8 vCPUs (Intel Xeon).", "DD-RSH-CAM band edges of the host in our DFT code (12 atoms): 51 s on 8 vCPUs (AMD EPYC).", "DD-RSH-CAM relaxation, with a search for lower states, in our DFT code, 5 runs (72 atoms): 23 to 43 s each on one H200.", "HSE06 single point, with a search for lower states, in our DFT code (72 atoms): 20 s on one H200.", "DD-RSH-CAM single point, with a search for lower states, in our DFT code (72 atoms): 25 s on one H200.", "HSE06 single point of a reference in our DFT code, 2 runs (2 atoms): 22 to 41 s each on 8 vCPUs (AMD EPYC).", "r²SCAN single point, with a search for lower states, in our DFT code, 5 runs (72 atoms): 36 to 62 s each on 8 vCPUs (AMD EPYC).", "r²SCAN single point of a reference in our DFT code, 2 runs (2 atoms): 3 to 8 s each on 8 vCPUs (AMD EPYC).", "G₀W₀ of the host in our DFT code (12 atoms): 22 s on 16 vCPUs (AMD EPYC).", "G₀W₀ of a doped supercell in our DFT code, 2 runs (72 atoms): 57 to 165 s each on 16 vCPUs (Intel Xeon)."]}